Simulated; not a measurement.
{"step": "W(CH3)6* → W(CH3)5* + CH3*", "face": "W(110)", "about": "Part of a network of reactions for the thermal atomic layer deposition of W on itself. The slab was cut from the crystal at rev-vdW-DF2's lattice (a = 3.172 Å), and is 6.7 Å thick, with its lowest 50% of atoms held. In rev-vdW-DF2's tests of this slab with Cl, CO and an adatom, a finer k-mesh than the energies' moved an energy of adsorption by up to 0.04 eV (2.1%), a wider cell (where the site was the same) by 0.010 eV (0.5%), and more held layers by 0.02 eV (0.8%), where the percentages are of those energies' mean size.", "method": "Plane-wave PAW DFT in our DFT code. rev-vdW-DF2 made the structures and vibrations, from starts that learned potentials proposed, and r²SCAN+rVV10, optB88-vdW and RPBE are single points on those structures. optB88-vdW is close kin to rev-vdW-DF2, so their agreement shows little, and RPBE has no dispersion, so it binds large fragments too weakly. A star marks what is adsorbed. Each fragment is alone in its cell on a clean face, where a film that grows is crowded and rough. Energies are electronic, with no zero-point energy unless they say so. The slab is W64, with its lowest 32 atoms held, in a cell of 1.14 nm² by 27.5 Å, with a dipole correction. Its k-mesh is 3×3 for structures and 3×3 for energies, which are extrapolated from a Gaussian smearing of 0.2 eV. Each energy had a search for lower electronic states. rev-vdW-DF2's also tested for a magnet, and the other methods have spin only where it found one. Wavenumbers are with the slab held still, so by the reduced mass the stretch of a bond to one of its atoms is too low, by up to about half where that atom is much the lighter. Reactants and products are each at their lowest found, and apart, from runs that aren't among those timed here. For a metal complex that any cycle doses, a whole silane, H2, O2, O3 and N2O, that is only among the forms in which it lands from the gas. Free molecules and solids were relaxed in rev-vdW-DF2 too, in cells and meshes of their own, and each method has one cutoff for them and the slab. Atoms count as bonded within 1.22 times the sum of their covalent radii plus 0.1 Å, and hollows of different stacking aren't told apart.", "search": "The learned potential PET-MAD began 18 scans and 40 guesses with the bonds half made, and refined the lowest, which it also tried at 24 other places. Another learned potential climbed from 32 copies of the lowest tops. DFT tried 5 of the lowest paths, and a lower one may exist. Moves between sites and conformers are taken to be faster than the step. One calculator jumped between all these structures, which is the likely cause of any warning on its trajectory's energy.", "known_errors": ["Against 15 barriers of small molecules on Ru, Rh, Ir and NiAl, derived from measurements (three are those of functionals that match molecular beams, one of them RPBE), the mean absolute error was 0.41 eV (46% of the mean size) in rev-vdW-DF2, 0.50 (55%) in r²SCAN+rVV10, 0.35 (39%) in optB88-vdW and 0.16 (18%) in RPBE. On average rev-vdW-DF2 put the 7 from the gas 0.56 eV (77%) too low, the 5 splittings on the surface 0.29 eV (31%) too low and the 3 recombinations 0.28 eV (22%) too high. In rev-vdW-DF2, 29 differences between them of over 0.2 eV (0.87 on average) were 58% off, and 86% had the right sign. So rev-vdW-DF2 missed our pass mark (0.2 eV and 25%, with differences under 50% off and 85% right in sign). RPBE met it. Trends between faces are barely tested. No measured case had a halogen, a precursor or a large ligand, or was on Mo or a silicide.", "In all 26 whole reactions that were checked against tabulated enthalpies (of metal halides, carbonyls and RuO₄), all four methods put the way from the gaseous precursor to the film too far uphill, by a mean 1.6 to 1.9 eV a molecule (47% to 57% of the mean size). Their spread doesn't show this error, and how it's shared among the steps is unknown.", "A random 162 steps were searched again on PET-MAD alone, about three times as hard and from another seed. In rev-vdW-DF2 its top was over 0.1 eV lower (about 14% of a typical barrier) in 24, and that much higher in 11. Only 10 of the lower ones were converged saddles that lead to the products, and those were at most 0.5 eV lower.", "As a test of the program alone, VASP made r²SCAN+rVV10 single points on the same structures for 1099 steps of smaller fragments without spin. Its barriers differed from our DFT code's by a mean 0.004 eV (0.6% of their mean size), and by at most 0.03."], "outcome": "The top is a saddle that was converged on DFT's forces, with a negative curvature along its mode. DFT relaxations from its two sides gave the structures before and after it. Those could stop at 0.05 eV/Å, so either may be a shelf and no true minimum.", "top_above_the_reactants_eV": {"rev-vdW-DF2": 0.04, "r²SCAN+rVV10": 0.02, "optB88-vdW": 0.09, "RPBE": 0.17, "range": "0.15 eV, of values near zero (0.07 eV without RPBE)"}, "top_above_the_free_molecule_eV": {"rev-vdW-DF2": -0.8, "r²SCAN+rVV10": -1.03, "optB88-vdW": -0.79, "RPBE": 0.49, "range": "1.52 eV, 195% of their mean size (0.24 eV without RPBE)", "signs": "differ, but only by RPBE's"}, "reaction_energy_eV": {"rev-vdW-DF2": -4.26, "r²SCAN+rVV10": -4.71, "optB88-vdW": -3.77, "RPBE": -3.08, "range": "1.63 eV, 41% of their mean size (0.94 eV without RPBE)", "signs": "agree"}, "rates": {"about": "By transition-state theory, at kT/h over the highest in free energy of the top and the two sides, with no tunnelling, diffusion or count of equivalent paths. Where two fragments meet, a constant is per site, and is to be multiplied by both coverages. The adsorbate's atoms vibrate harmonically on a rigid slab, with imaginary modes and those under 50 cm⁻¹ raised to that, which understates the entropy of what is loosely bound.", "°C": [200, 300, 400], "forward": {"rev-vdW-DF2_zero_point_change_to_the_top_eV": -0.02, "rev-vdW-DF2_prefactor_over_the_top_at_300_°C_per_s": "8.2e+11", "log10_rate_constant_per_s": {"rev-vdW-DF2": [11.7, 11.8, 11.8], "r²SCAN+rVV10": [12.0, 12.0, 11.9], "optB88-vdW": [11.2, 11.4, 11.4], "RPBE": [10.4, 10.6, 10.8], "range": [1.6, 1.4, 1.1], "range_without_RPBE": [0.8, 0.6, 0.5]}}, "backward": {"rev-vdW-DF2_zero_point_change_to_the_top_eV": 0.12, "rev-vdW-DF2_prefactor_over_the_top_at_300_°C_per_s": "7.4e+14", "log10_rate_constant_per_s": {"rev-vdW-DF2": [-32.3, -24.0, -18.2], "r²SCAN+rVV10": [-36.9, -27.8, -21.4], "optB88-vdW": [-27.7, -20.2, -14.9], "RPBE": [-21.1, -14.8, -10.3], "range": [15.8, 13.0, 11.1], "range_without_RPBE": [9.2, 7.6, 6.5]}}, "from_the_gas": {"about": "Of an ideal gas that is trapped at every collision, and then either leaves or takes this step, on 15 sites a nm².", "collisions_per_site_and_s_at_10_Pa": [4900.0, 4400.0, 4100.0], "log10_chance_per_collision": {"rev-vdW-DF2": [0.0, 0.0, 0.0], "r²SCAN+rVV10": [0.0, 0.0, 0.0], "optB88-vdW": [0.0, 0.0, 0.0], "RPBE": [-9.5, -8.6, -7.9], "range": [9.5, 8.6, 7.9], "range_without_RPBE": [0.0, 0.0, 0.0]}}}, "in_rev-vdW-DF2": {"apart": {"W(CH3)6*": "H to 1 W (×2)", "W(CH3)5*": "W to 4 W; C to 1 W (×2); H to 1 W (×3); C to 2 W (×2)", "CH3*": "C to 3 W"}, "along_the_path": {"before": {"eV_against_the_top_on_the_structures_mesh": 0.0, "parting_W1–C18_Å": 2.24, "bonded": "H to 1 W"}, "top": {"eV_against_the_top_on_the_structures_mesh": 0.0, "parting_W1–C18_Å": 2.31, "bonded": "H to 1 W (×2)"}, "after": {"eV_against_the_top_on_the_structures_mesh": -0.65, "parting_W1–C18_Å": 4.2, "bonded": "C to 1 W; H to 1 W; C to 3 W"}}, "at_the_top": {"bonds_to_the_slab_Å": {"H19–W(s)": [2.12], "H21–W(s)": [2.06]}, "own_bonds_Å": {"W1–C2": 2.16, "W1–C6": 2.17, "W1–C10": 2.11, "W1–C14": 2.13, "W1–C18": 2.31, "W1–C22": 2.14}, "bader_charge_e": -0.19, "bader_charges_e": {"W1": 1.96, "C2": -0.31, "C6": -0.38, "C10": -0.4, "C14": -0.36, "C18": -0.39, "C22": -0.36}, "work_function_eV": {"clean": 5.02, "with_it": 4.0}, "d_band_centre_of_the_bonded_atoms_when_clean_eV": 0.0, "largest_move_of_a_slab_atom_Å": 0.05, "wavenumbers_cm-1": "56i 24 29 50 72 92 107 122 154 165 166 190 209 224 245 252 279 292 318 362 405 420 451 474 497 501 534 559 600 631 659 667 691 713 719 790 819 825 974 1078 1101 1162 1167 1170 1184 1207 1269 1333 1359 1367 1369 1375 1380 1385 1391 1399 1415 2526 2597 2702 2748 2888 2893 2909 2916 2957 2971 2985 2992 2993 2995 2996 3011 3017 3077", "structure_Å": "W1 0.00 0.00 4.33; C2 2.12 -0.40 4.19; H3 2.24 -1.46 4.49; H4 2.66 0.22 4.92; H5 2.58 -0.27 3.20; C6 0.51 1.47 2.82; H7 -0.45 1.65 2.26; H8 0.84 2.43 3.22; H9 1.32 1.11 2.12; C10 -1.57 -1.41 4.43; H11 -2.23 -1.50 3.56; H12 -1.17 -2.42 4.66; H13 -2.16 -1.07 5.30; C14 -1.01 1.76 4.98; H15 -1.63 1.46 5.84; H16 -1.66 2.20 4.21; H17 -0.31 2.55 5.33; C18 0.13 -1.17 2.34; H19 -0.78 -0.58 2.02; H20 0.01 -2.23 2.55; H21 1.16 -0.85 2.03; C22 0.55 -0.23 6.39; H23 1.11 -1.16 6.58; H24 1.17 0.61 6.75; H25 -0.38 -0.24 6.98; W(s) -1.26 -1.09 0.02; W(s) 1.50 -1.15 0.02"}}, "notes": ["W(CH3)6* is taken as it lands from the gas, with no full bond from its W to the slab. A form with one may be much lower, and may be the one in which it lands on another face.", "In RPBE the reactant lies above the free molecule at this structure, so that method's rates here mean little."], "run_times": ["a search for a fragment's poses with the learned potential PET-MAD (89 atoms): 1,206 s on 16 vCPUs (Intel Xeon).", "a search for a step's saddles with the learned potential PET-MAD (89 atoms): 1,554 s on 16 vCPUs (Intel Xeon).", "rev-vdW-DF2 search for a saddle and its ends in our DFT code, with the learned potential PET-MAD choosing the steps, 2 runs (89 atoms): 1,523 to 7,414 s each on 16 vCPUs (AMD EPYC, Intel Xeon).", "rev-vdW-DF2 relaxation of a slab in our DFT code (64 atoms): 78 s on 16 vCPUs (Intel Xeon).", "rev-vdW-DF2 single point on a slab in our DFT code, with a search for lower electronic states, 3 runs (64 to 89 atoms): 57 to 533 s each on 16 vCPUs (AMD EPYC, Intel Xeon).", "r²SCAN+rVV10 single point on a slab in our DFT code, with a search for lower electronic states, 2 runs (64 to 89 atoms): 232 to 412 s each on 16 vCPUs (Intel Xeon).", "optB88-vdW single point on a slab in our DFT code, with a search for lower electronic states, 2 runs (64 to 89 atoms): 48 to 79 s each on 16 vCPUs (AMD EPYC).", "RPBE single point on a slab in our DFT code, with a search for lower electronic states, 2 runs (64 to 89 atoms): 58 to 79 s each on 16 vCPUs (AMD EPYC, Intel Xeon).", "searches for saddles and their ends with a learned potential, and not DFT (89 atoms): 22 s on one shared H100.", "rev-vdW-DF2 force constants of an adsorbate by finite differences in our DFT code, 5 runs (89 atoms): 1,352 to 2,045 s each on 16 vCPUs (AMD EPYC, Intel Xeon)."]}